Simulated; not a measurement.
{"formula": "FeCl2F", "space_group": "Pnna", "property": "orbital make-up of the electronic states", "method": {"name": "r²SCAN+U (U = 2.5 eV on Fe), with Löwdin's projections of the states", "program": "our DFT code", "known_error": "In our tests on eleven compounds of Cr to Ni, VASP's U, which acts on other orbitals than our DFT code's, gave the d states 1 to 9 points more of the valence edge, in one made the lowest empty state another band's, and moved the d states' centre up by up to 0.4 eV and the anion's p down by up to 0.6 in the five where those were compared, while another choice of orbitals often changes a share by 10 to 60% of itself."}, "notes": ["Our DFT code projects the states on free atoms' orbitals, made orthogonal by Löwdin's method, and our own script averages over energy, so counts and shares are approximate.", "A shell's centre is the mean energy of the middle 80% of its filled states, over all its element's atoms, and its marks are the means around their 10% and 90% points. Its count includes its share of the bonds, so a formally empty shell has one too.", "What a shell has below the lowest energy that is counted, as in the 2s bands of N, O and F, is left out, so its count can be short.", "Energies are from the valence-band top, and states are counted down to −12 eV. A shell may have gaps between its marks, so its centre is a mean and needn't be a level. Weight in a distant band can pull a mark far out, and the centre too.", "The U lowers the filled states of the shell that it acts on and raises the empty ones, so these figures depend on its size.", "The shares of the highest filled and the lowest empty state are means over any states that are degenerate with them. Those within 0.3 eV can differ, since a flatter band nearby can outweigh that state.", "The rest of the states lies in shells that aren't named, such as most elements' outer s, or in no orbital, as between the atoms. Most metals' empty p shells aren't projected on, so their neighbours' counts and shares take in part of that weight.", "The remaining notes are on the crystal's structure and ground state.", "In our tests on five chlorides and bromides, the gap in r²SCAN with a U was up to 1.5 eV too narrow. We have tested no fluoride, whose gap may be several eV too narrow.", "r²SCAN+U can choose the wrong magnetic order, or give one to a crystal that really has none."], "values": {"filled_shells": {"Fe 3d": {"electrons_per_atom": 5.7, "centre_eV": -6.16, "lower_mark_eV": -7.2, "upper_mark_eV": -2.3}, "Cl 3p": {"electrons_per_atom": 5.5, "centre_eV": -1.87, "lower_mark_eV": -4.0, "upper_mark_eV": -0.4}, "F 2p": {"electrons_per_atom": 5.7, "centre_eV": -3.89, "lower_mark_eV": -6.4, "upper_mark_eV": -2.4}}, "shares_within_0.3_eV_of_the_valence_band_top_percent": {"Cl 3p": 94, "Fe 3d": 5, "F 2p": 1, "the rest": 1}, "shares_within_0.3_eV_of_the_conduction_band_bottom_percent": {"Fe 3d": 89, "Cl 3p": 7, "F 2p": 3, "the rest": 1}, "shares_of_the_highest_filled_state_percent": {"Cl 3p": 96, "Fe 3d": 3}, "shares_of_the_lowest_empty_state_percent": {"Fe 3d": 95, "Cl 3p": 2, "F 2p": 2, "the rest": 1}}, "structure": {"cell": {"a": 6.148, "b": 5.386, "c": 9.432}, "sites": [["Fe", "4c", 0.25, 0, 0.1049], ["Cl", "8e", 0.0765, 0.2373, 0.922], ["F", "4d", 0.1721, 0.25, 0.25]], "relaxed_in": "r²SCAN+U (U = 2.5 eV on Fe)", "starting_structure": "a calculated one from the Open Quantum Materials Database"}, "ground_state": {"method": "r²SCAN+U", "program": "our DFT code", "energy_above_hull_meV_per_atom": 74, "magnetic_order": "antiferromagnetic"}, "run_times": {"this_property": ["Our DFT code, r²SCAN+U single point with density of states (16 atoms, 60 k-points, 594-point k-mesh for the density of states, spin-polarised): 2.5 min on 16 vCPUs (Intel Xeon)."]}}